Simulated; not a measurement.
{"material": "VSi₂ on BeTe(001)", "family": "semiconductors under one contact", "design": {"semiconductor": "BeTe", "face": "(001)", "contact": "VSi2"}, "name": "VSi₂ on BeTe(001)", "semiconductor": "BeTe", "semiconductor_face": "(001)", "contact": "VSi2", "contact_structure": "CrSi₂ type", "contact_space_group": "P6_222", "spin": "none, so any magnetic order is left out", "terminating_element": null, "segregated_element": null, "method": "Periodic cells of alternating semiconductor and contact, each with two interfaces and its own orientation of the contact, which takes the strain. The learned potential PET-MAD chose each cell's endings and arrangement. Our DFT code then relaxed all but the semiconductor's middle in r²SCAN (PAW, 480 eV). A barrier joins r²SCAN's Fermi level to the bulk's HSE06 band edges through the electrostatic potential in that middle, with spin–orbit coupling in the valence edge. It and the interface energy are means of the cell's two interfaces. The interface energy is against the bulk semiconductor and the strained contact, whose strain energy is the learned potential's, at the chemical potentials given, which are in the middle of any range that is left free, and against the pure element for any added atoms. That with no reservoir has each cell at the potentials that favour it least, of those that the two crystals allow. A relaxation has settled once its forces are under 0.12 eV/Å and the next step promises under 0.03 eV, or once they are under 0.35 eV/Å and two steps have gained under 0.03 eV.", "check_against_measurements": {"summary": "The calculated electron barriers were compared with 84 published values, for cleanly laid metals and a few silicides on 16 semiconductors, and their difference between two semiconductors under one contact was 0.42 eV off (root mean square), or 0.38 eV without two partly finished cases. Diamond, SiC, GaN and ZnO were then set aside, as their barriers had been 0.6 to 1.2 eV off in separate checks of changing the contact, and on the other eleven it was 0.30 eV off, against 0.58 eV for predicting none, with barriers that were 0.16 eV too low on average, and nearly 0.4 eV on ZnS, ZnTe and CdTe. The difference between two contacts on one III–V crystal was worse than predicting none, and so was that between two nitrides or other such compounds on Si or Ge. On Ge, counting a later comparison, six of the seven contacts that were calculated under 0.35 eV measure 0.49 to 0.60. The ordered alloys, InAs, GaSb, AlSb, AlP, BP, BAs, BeTe, CdSe, the polar faces of CdS, compound contacts on any of these but Si and Ge, hole barriers, interface energies and the effect of changing the face are unchecked.", "properties": {"electron barrier": {"bar": "missed, with an error in a change of 0.42 eV, against a bar of 0.40 and 1.50 for predicting no change, once two partly finished cases are counted", "least_change_taken_as_resolved": "0.45 eV"}}, "failed": {"a barrier's change between two contacts on one III–V crystal": "an error in a change of 0.22 eV, against a bar of 0.40 and 0.17 for predicting no change", "a barrier's change between two nitrides or other such compounds on Si or Ge": "an error in a change of 0.36 eV, against a bar of 0.40 and 0.26 for predicting no change"}}, "notes": ["every interface is clean and at 0 K; the search lets the outer 3 to 4 Å of each crystal mix, which for a reactive metal can take up most or all of the contact, as that may be only 11 Å thick", "the search is short and can miss the lowest arrangement, and the barriers have no image lowering or band bending", "the k-mesh is shifted to leave out the zone's centre, so states at a band's very edge aren't sampled; a negative barrier means that the Fermi level lies in the band, and its size is rough", "VASP supplied the band edges' small steps from the k-mesh to the true extrema, and the spin–orbit shift"], "caution": "Some of these results are doubtful; see the notes after them.", "electron_barrier_eV": 1.65, "hole_barrier_eV": 0.76, "hse06_band_gap_eV": 2.41, "interface_energy_J_per_m2": 1.75, "interface_energy_with_no_reservoir_J_per_m2": 1.97, "values_are": "means over the cells", "cells_without_a_result": 0, "barrier_standard_error_eV": 0.15, "barrier_standard_error_is": "from the difference between a cell's two interfaces", "chemical_potentials_against_the_elements_eV": {"Be": -0.47, "Te": -0.47, "V": -0.7, "Si": -0.35}, "cells": [{"contact_face": "(0001)", "contact_strains_percent": [6.0, 2.0], "area_angstrom2": 96.1, "formula": "Be44Si80Te48V40", "electron_barrier_eV": 1.51, "hole_barrier_eV": 0.9, "interface_energy_J_per_m2": 1.77, "rough_electron_barriers_at_the_semiconductors_upper_and_lower_faces_from_the_field_in_its_middle_eV": [1.61, 1.41], "k_mesh": [4, 2, 1], "largest_force_eV_per_angstrom": 0.112, "relaxation_settled": true, "thickest_mixed_layer_angstrom": 0.0, "contact_atoms": 120, "contact_atoms_over_3.6_angstrom_from_the_semiconductors": 90, "structure_from_the_learned_potential": {"lattice_angstrom": [[-8.005, 0.0, 0.0], [-4.002, -12.007, 0.0], [-2.002, -4.412, 39.403]], "species": ["Si", "Si", "V", "V", "Si", "Si", "Si", "Si", "V", "V", "V", "Si", "Si", "Si", "Si", "Si", "Si", "V", "V", "V", "Si", "Si", "Si", "Si", "Si", "Si", "Si", "Si", "V", "V", "Te", "Te", "Te", "Te", "Te", "Te", "Be", "Be", "Be", "Be", "Be", "Be", "Te", "Te", "Te", "Te", "Te", "Te", "Be", "Be", "Be", "Be", "Be", "Be", "Te", "Te", "Te", "Te", "Te", "Te", "Be", "Be", "Be", "Be", "Be", "Be", "Te", "Te", "Te", "Te", "Te", "Te", "Be", "Be", "Be", "Be", "Be", "Be", "Te", "Te", "Te", "Te", "Te", "Te", "Be", "Be", "Be", "Be", "Be", "Be", "Te", "Te", "Te", "Te", "Te", "Te", "Be", "Be", "Be", "Be", "Be", "Be", "Te", "Te", "Te", "Te", "Te", "Te", "Be", "Be", "Be", "Be", "Be", "Be", "Te", "Te", "Te", "Te", "Te", "Te", "Be", "Be", "Si", "Si", "Si", "Si", "V", "V", "Si", "Si", "Si", "Si", "V", "V", "V", "Si", "Si", "V", "Si", "Si", "Si", "Si", "Si", "Si", "Si", "Si", "Si", "Si", "V", "V", "V", "V", "Si", "Si", "Si", "Si", "Si", "Si", "Si", "Si", "Si", "Si", "V", "V", "V", "V", "V", "V", "V", "V", "V", "V", "Si", "Si", "Si", "Si", "Si", "Si", "Si", "Si", "Si", "Si", "Si", "Si", "Si", "Si", "Si", "Si", "Si", "Si", "Si", "Si", "V", "V", "V", "V", "V", "Si", "Si", "Si", "Si", "Si", "Si", "Si", "Si", "Si", "Si", "V", "V", "V", "V", "V"], "cartesian_positions_angstrom": [[-9.337, -5.993, -15.9], [-6.668, -5.965, -15.899], [-7.999, -8.379, -15.847], [-8.006, -3.584, -15.848], [-9.36, -10.789, -15.838], [-6.634, -10.757, -15.84], [-6.641, -1.171, -15.836], [-1.362, -1.203, -15.84], [-4.0, -5.981, -15.825], [-3.994, -1.18, -15.8], [-4.003, -10.784, -15.799], [-5.334, -8.392, -15.805], [-5.335, -3.604, -15.805], [-2.663, -3.565, -15.806], [-10.669, -8.355, -15.804], [-5.466, -5.972, -13.824], [-2.533, -5.979, -13.822], [-8.003, -5.982, -13.826], [-8.0, -1.235, -13.808], [-8.003, -10.722, -13.806], [-6.628, -8.354, -13.748], [-9.37, -8.355, -13.753], [-6.636, -3.602, -13.748], [-1.37, -3.602, -13.749], [-5.396, -10.821, -13.734], [-5.384, -1.13, -13.728], [-10.614, -10.838, -13.725], [-2.602, -1.128, -13.727], [-4.001, -3.689, -13.704], [-4.0, -8.278, -13.7], [-3.998, -6.006, -11.496], [-3.988, -9.856, -11.396], [-4.012, -2.139, -11.394], [-8.001, -2.017, -11.277], [-8.001, -9.984, -11.267], [-8.001, -6.009, -11.232], [-2.007, -2.022, -9.942], [-5.992, -9.983, -9.936], [-10.003, -9.98, -9.926], [-6.002, -2.022, -9.93], [-9.99, -6.006, -9.904], [-6.014, -6.001, -9.901], [-6.001, -12.008, -8.531], [-10.004, -12.007, -8.525], [-2.026, -4.005, -8.495], [-10.027, -7.997, -8.487], [-5.978, -4.006, -8.488], [-5.97, -8.0, -8.492], [-8.002, -11.995, -7.092], [-8.004, -0.008, -7.092], [-8.006, -4.008, -7.084], [-7.999, -7.997, -7.084], [-4.0, -4.0, -7.048], [-3.998, -8.005, -7.045], [-8.004, -6.005, -5.668], [-8.004, -2.003, -5.673], [-4.001, -6.004, -5.648], [-4.001, -1.992, -5.665], [-8.003, -10.002, -5.672], [-4.001, -10.016, -5.663], [-6.004, -10.006, -4.245], [-6.004, -6.004, -4.245], [-10.006, -10.006, -4.245], [-2.001, -6.004, -4.245], [-2.001, -2.001, -4.245], [-6.004, -2.001, -4.245], [-6.004, -8.005, -2.83], [-6.004, -4.002, -2.83], [-10.006, -8.005, -2.83], [-2.001, -4.002, -2.83], [-2.001, 0.0, -2.83], [-6.004, 0.0, -2.83], [-4.002, -12.007, -1.415], [-4.002, -8.005, -1.415], [-8.005, -12.007, -1.415], [-8.005, -8.005, -1.415], [-8.005, -4.002, -1.415], [-4.002, -4.002, -1.415], [-4.002, -10.006, 0.0], [-4.002, -6.004, 0.0], [-8.005, -10.006, 0.0], [-8.005, -6.004, 0.0], [-8.005, -2.001, 0.0], [-4.002, -2.001, 0.0], [-6.004, -2.001, 1.415], [-10.006, -10.006, 1.415], [-2.001, -2.001, 1.415], [-6.004, -10.006, 1.415], [-6.004, -6.004, 1.415], [-2.001, -6.004, 1.415], [-6.004, 0.0, 2.83], [-10.006, -8.005, 2.83], [-2.001, 0.0, 2.83], [-6.004, -8.005, 2.83], [-6.004, -4.002, 2.83], [-2.001, -4.002, 2.83], [-4.002, -4.002, 4.245], [-8.005, -12.007, 4.245], [-8.005, -4.002, 4.245], [-4.002, -12.007, 4.245], [-4.002, -8.005, 4.245], [-8.005, -8.005, 4.245], [-4.003, -2.002, 5.667], [-8.024, -9.988, 5.66], [-8.007, -2.002, 5.671], [-3.982, -9.999, 5.678], [-3.987, -6.024, 5.659], [-8.027, -6.012, 5.677], [-6.014, -9.917, 7.03], [-6.0, -6.097, 7.03], [-1.997, -1.915, 7.082], [-6.013, -2.092, 7.084], [-9.991, -9.997, 7.161], [-2.021, -6.01, 7.156], [-5.907, -4.19, 8.472], [-6.091, -11.827, 8.476], [-5.934, -0.131, 8.482], [-2.064, -3.873, 8.487], [-9.999, -8.002, 8.508], [-6.003, -8.011, 8.656], [-3.985, -11.667, 9.616], [-8.01, -4.313, 9.62], [-4.581, -7.827, 11.047], [-7.419, -8.142, 11.052], [-11.344, -10.152, 11.111], [-8.662, -5.816, 11.122], [-6.011, -10.524, 11.123], [-5.988, -5.429, 11.133], [-8.65, -10.416, 11.146], [-3.355, -5.547, 11.147], [-3.385, -0.837, 11.162], [-4.614, -3.12, 11.164], [-10.002, -7.984, 11.16], [-6.007, -0.724, 11.195], [-1.988, -3.241, 11.196], [-7.273, -2.993, 11.216], [-0.721, -0.972, 11.221], [-6.0, -7.982, 13.132], [-4.653, -10.421, 13.166], [-7.345, -5.55, 13.173], [-7.338, -10.386, 13.193], [-4.66, -5.582, 13.198], [-7.364, -0.74, 13.241], [-8.635, -3.225, 13.242], [-3.366, -7.953, 13.219], [-8.634, -8.016, 13.221], [-3.341, -3.155, 13.245], [-4.656, -0.808, 13.245], [-10.018, -10.396, 13.241], [-1.983, -5.573, 13.243], [-2.01, -0.793, 13.275], [-5.988, -3.173, 13.278], [-6.675, -9.174, 15.252], [-2.678, -6.788, 15.279], [-6.684, -4.398, 15.294], [-2.672, -1.99, 15.312], [-10.675, -11.586, 15.302], [-9.325, -9.184, 15.279], [-5.326, -6.796, 15.257], [-9.33, -4.387, 15.306], [-5.324, -1.976, 15.313], [-5.317, -11.572, 15.289], [-4.008, -9.191, 15.273], [-7.994, -6.782, 15.276], [-4.004, -4.393, 15.297], [-8.001, -1.984, 15.303], [-7.996, -11.58, 15.294], [-6.004, -10.381, 17.344], [-10.003, -7.987, 17.344], [-5.999, -5.592, 17.349], [-1.998, -3.189, 17.364], [-6.002, -0.78, 17.361], [-11.362, -10.405, 17.354], [-7.349, -8.017, 17.342], [-3.351, -5.618, 17.358], [-7.352, -3.212, 17.365], [-3.351, -0.802, 17.364], [-4.65, -7.956, 17.344], [-8.645, -5.567, 17.359], [-4.647, -3.166, 17.367], [-0.652, -0.753, 17.36], [-8.648, -10.354, 17.354], [-3.352, -7.961, 19.424], [-7.351, -5.56, 19.439], [-3.349, -3.16, 19.441], [-7.362, -0.765, 19.431], [-7.352, -10.361, 19.432], [-4.652, -10.419, 19.432], [-8.642, -8.008, 19.424], [-4.649, -5.619, 19.437], [-8.646, -3.22, 19.446], [-4.647, -0.816, 19.436], [-10.004, -10.388, 19.433], [-6.001, -7.987, 19.439], [-1.997, -5.587, 19.442], [-6.002, -3.189, 19.448], [-1.999, -0.786, 19.449], [-6.68, -9.188, 21.508], [-2.679, -6.788, 21.499], [-6.674, -4.394, 21.518], [-2.677, -1.989, 21.52], [-10.67, -11.604, 21.482], [-9.334, -9.174, 21.48], [-5.321, -6.788, 21.517], [-9.331, -4.386, 21.519], [-5.322, -1.988, 21.504], [-5.321, -11.591, 21.512], [-4.008, -9.181, 21.488], [-7.999, -6.795, 21.505], [-4.0, -4.39, 21.5], [-8.005, -1.984, 21.508], [-7.993, -11.601, 21.491]]}, "structure_relaxed_in_r2scan": {"lattice_angstrom": [[-8.005, 0.0, 0.0], [-4.002, -12.007, 0.0], [-2.003, -4.409, 39.426]], "species": ["Si", "Si", "V", "V", "Si", "Si", "Si", "Si", "V", "V", "V", "Si", "Si", "Si", "Si", "Si", "Si", "V", "V", "V", "Si", "Si", "Si", "Si", "Si", "Si", "Si", "Si", "V", "V", "Te", "Te", "Te", "Te", "Te", "Te", "Be", "Be", "Be", "Be", "Be", "Be", "Te", "Te", "Te", "Te", "Te", "Te", "Be", "Be", "Be", "Be", "Be", "Be", "Te", "Te", "Te", "Te", "Te", "Te", "Be", "Be", "Be", "Be", "Be", "Be", "Te", "Te", "Te", "Te", "Te", "Te", "Be", "Be", "Be", "Be", "Be", "Be", "Te", "Te", "Te", "Te", "Te", "Te", "Be", "Be", "Be", "Be", "Be", "Be", "Te", "Te", "Te", "Te", "Te", "Te", "Be", "Be", "Be", "Be", "Be", "Be", "Te", "Te", "Te", "Te", "Te", "Te", "Be", "Be", "Be", "Be", "Be", "Be", "Te", "Te", "Te", "Te", "Te", "Te", "Be", "Be", "Si", "Si", "Si", "Si", "V", "V", "Si", "Si", "Si", "Si", "V", "V", "V", "Si", "Si", "V", "Si", "Si", "Si", "Si", "Si", "Si", "Si", "Si", "Si", "Si", "V", "V", "V", "V", "Si", "Si", "Si", "Si", "Si", "Si", "Si", "Si", "Si", "Si", "V", "V", "V", "V", "V", "V", "V", "V", "V", "V", "Si", "Si", "Si", "Si", "Si", "Si", "Si", "Si", "Si", "Si", "Si", "Si", "Si", "Si", "Si", "Si", "Si", "Si", "Si", "Si", "V", "V", "V", "V", "V", "Si", "Si", "Si", "Si", "Si", "Si", "Si", "Si", "Si", "Si", "V", "V", "V", "V", "V"], "cartesian_positions_angstrom": [[-9.34, -6.008, -15.881], [-6.662, -5.95, -15.881], [-8.003, -8.395, -15.775], [-7.998, -3.561, -15.777], [-9.348, -10.805, -15.826], [-6.648, -10.748, -15.825], [-6.652, -1.155, -15.824], [-1.349, -1.215, -15.824], [-3.998, -5.979, -15.811], [-3.994, -1.176, -15.77], [-4.002, -10.789, -15.767], [-5.331, -8.409, -15.807], [-5.322, -3.617, -15.806], [-2.665, -3.549, -15.807], [-10.681, -8.342, -15.805], [-5.469, -5.966, -13.809], [-2.528, -5.994, -13.809], [-8.001, -5.979, -13.846], [-7.995, -1.227, -13.786], [-8.006, -10.726, -13.788], [-6.559, -8.318, -13.735], [-9.443, -8.379, -13.734], [-6.563, -3.585, -13.733], [-1.434, -3.643, -13.734], [-5.429, -10.812, -13.709], [-5.414, -1.158, -13.719], [-10.582, -10.805, -13.72], [-2.57, -1.135, -13.707], [-3.996, -3.688, -13.68], [-4.002, -8.273, -13.674], [-3.999, -6.006, -11.444], [-4.01, -9.913, -11.4], [-3.984, -2.081, -11.396], [-7.995, -2.053, -11.265], [-8.007, -9.949, -11.256], [-8.002, -6.013, -11.238], [-1.988, -2.024, -9.918], [-6.01, -9.981, -9.915], [-10.005, -9.982, -9.919], [-5.996, -2.022, -9.924], [-9.992, -6.003, -9.911], [-6.011, -6.007, -9.911], [-6.0, -12.007, -8.529], [-10.004, -12.007, -8.531], [-2.026, -4.008, -8.493], [-10.038, -7.999, -8.492], [-5.969, -4.007, -8.497], [-5.972, -7.998, -8.49], [-8.002, -11.997, -7.099], [-8.003, -0.009, -7.098], [-8.001, -4.008, -7.094], [-8.004, -7.999, -7.093], [-3.999, -4.003, -7.053], [-4.002, -8.004, -7.049], [-8.004, -6.003, -5.671], [-8.004, -2.005, -5.675], [-4.002, -6.003, -5.646], [-4.002, -1.988, -5.666], [-8.005, -10.002, -5.675], [-4.002, -10.019, -5.664], [-6.004, -10.006, -4.245], [-6.004, -6.004, -4.245], [-10.006, -10.006, -4.245], [-2.001, -6.004, -4.245], [-2.001, -2.001, -4.245], [-6.004, -2.001, -4.245], [-6.004, -8.005, -2.83], [-6.004, -4.002, -2.83], [-10.006, -8.005, -2.83], [-2.001, -4.002, -2.83], [-2.001, 0.0, -2.83], [-6.004, 0.0, -2.83], [-4.002, -12.007, -1.415], [-4.002, -8.005, -1.415], [-8.005, -12.007, -1.415], [-8.005, -8.005, -1.415], [-8.005, -4.002, -1.415], [-4.002, -4.002, -1.415], [-4.002, -10.006, 0.0], [-4.002, -6.004, 0.0], [-8.005, -10.006, 0.0], [-8.005, -6.004, 0.0], [-8.005, -2.001, 0.0], [-4.002, -2.001, 0.0], [-6.004, -2.001, 1.415], [-10.006, -10.006, 1.415], [-2.001, -2.001, 1.415], [-6.004, -10.006, 1.415], [-6.004, -6.004, 1.415], [-2.001, -6.004, 1.415], [-6.004, 0.0, 2.83], [-10.006, -8.005, 2.83], [-2.001, 0.0, 2.83], [-6.004, -8.005, 2.83], [-6.004, -4.002, 2.83], [-2.001, -4.002, 2.83], [-4.002, -4.002, 4.245], [-8.005, -12.007, 4.245], [-8.005, -4.002, 4.245], [-4.002, -12.007, 4.245], [-4.002, -8.005, 4.245], [-8.005, -8.005, 4.245], [-4.002, -2.001, 5.669], [-8.018, -9.987, 5.653], [-8.004, -2.001, 5.658], [-3.992, -9.997, 5.664], [-3.99, -6.022, 5.653], [-8.017, -6.012, 5.662], [-6.01, -9.925, 7.023], [-6.0, -6.086, 7.02], [-1.984, -1.928, 7.074], [-6.019, -2.073, 7.077], [-10.0, -9.993, 7.133], [-2.007, -6.011, 7.133], [-5.914, -4.175, 8.432], [-6.089, -11.838, 8.437], [-5.948, -0.106, 8.47], [-2.053, -3.889, 8.472], [-10.003, -8.001, 8.463], [-6.003, -8.006, 8.696], [-4.008, -11.653, 9.646], [-7.99, -4.333, 9.65], [-4.527, -7.809, 11.053], [-7.477, -8.174, 11.055], [-11.345, -10.107, 11.089], [-8.659, -5.872, 11.096], [-6.046, -10.553, 11.077], [-5.956, -5.399, 11.085], [-8.702, -10.404, 11.142], [-3.304, -5.568, 11.145], [-3.377, -0.856, 11.162], [-4.628, -3.103, 11.165], [-10.004, -7.989, 11.151], [-6.007, -0.749, 11.168], [-1.992, -3.221, 11.166], [-7.242, -2.938, 11.184], [-0.749, -1.035, 11.186], [-6.001, -7.982, 13.089], [-4.663, -10.448, 13.148], [-7.339, -5.523, 13.155], [-7.354, -10.384, 13.177], [-4.647, -5.589, 13.181], [-7.379, -0.7, 13.218], [-8.626, -3.265, 13.218], [-3.351, -7.936, 13.224], [-8.653, -8.035, 13.226], [-3.338, -3.131, 13.237], [-4.662, -0.838, 13.239], [-10.027, -10.403, 13.243], [-1.976, -5.572, 13.245], [-2.018, -0.792, 13.273], [-5.981, -3.179, 13.278], [-6.68, -9.179, 15.248], [-2.689, -6.787, 15.288], [-6.699, -4.405, 15.294], [-2.687, -1.998, 15.313], [-10.694, -11.594, 15.303], [-9.315, -9.186, 15.287], [-5.323, -6.793, 15.251], [-9.313, -4.379, 15.305], [-5.312, -1.97, 15.315], [-5.304, -11.567, 15.287], [-4.008, -9.189, 15.27], [-7.996, -6.784, 15.272], [-4.007, -4.391, 15.292], [-8.002, -1.984, 15.294], [-7.995, -11.581, 15.289], [-6.005, -10.383, 17.356], [-10.004, -7.986, 17.36], [-5.999, -5.591, 17.362], [-1.999, -3.189, 17.379], [-6.002, -0.777, 17.376], [-11.368, -10.422, 17.359], [-7.358, -8.035, 17.344], [-3.362, -5.633, 17.366], [-7.36, -3.228, 17.366], [-3.356, -0.82, 17.37], [-4.645, -7.938, 17.346], [-8.64, -5.552, 17.363], [-4.642, -3.145, 17.374], [-0.643, -0.738, 17.362], [-8.639, -10.342, 17.362], [-3.366, -7.942, 19.449], [-7.362, -5.541, 19.462], [-3.361, -3.144, 19.466], [-7.371, -0.743, 19.456], [-7.361, -10.341, 19.456], [-4.644, -10.433, 19.454], [-8.634, -8.024, 19.448], [-4.642, -5.626, 19.46], [-8.636, -3.232, 19.467], [-4.637, -0.83, 19.459], [-10.004, -10.386, 19.452], [-6.002, -7.986, 19.455], [-1.997, -5.586, 19.462], [-6.003, -3.189, 19.469], [-1.999, -0.782, 19.466], [-6.69, -9.187, 21.535], [-2.692, -6.796, 21.534], [-6.686, -4.398, 21.55], [-2.687, -1.993, 21.546], [-10.684, -11.611, 21.524], [-9.321, -9.164, 21.522], [-5.314, -6.78, 21.541], [-9.321, -4.376, 21.55], [-5.311, -1.974, 21.539], [-5.311, -11.588, 21.537], [-4.003, -9.18, 21.521], [-8.0, -6.792, 21.539], [-4.0, -4.386, 21.537], [-8.005, -1.979, 21.542], [-7.999, -11.596, 21.523]]}}, {"contact_face": "(0001)", "contact_strains_percent": [6.9, -1.7], "area_angstrom2": 112.1, "formula": "Be56Si96Te63V49", "electron_barrier_eV": 1.67, "hole_barrier_eV": 0.74, "interface_energy_J_per_m2": 1.73, "rough_electron_barriers_at_the_semiconductors_upper_and_lower_faces_from_the_field_in_its_middle_eV": [1.43, 1.91], "k_mesh": [4, 2, 1], "largest_force_eV_per_angstrom": 0.061, "relaxation_settled": true, "thickest_mixed_layer_angstrom": 0.6, "contact_atoms": 145, "contact_atoms_over_3.6_angstrom_from_the_semiconductors": 108, "structure_from_the_learned_potential": {"lattice_angstrom": [[4.002, 8.005, 0.0], [-12.007, 4.002, 0.0], [6.102, 0.036, 42.209]], "species": ["V", "Si", "V", "Si", "Si", "Si", "Si", "Si", "Si", "Si", "Si", "Si", "V", "Si", "V", "V", "Si", "V", "V", "V", "Si", "V", "V", "V", "Si", "Si", "Si", "Si", "Si", "Si", "Si", "Si", "Si", "Si", "V", "Si", "Be", "V", "Te", "Te", "Te", "Te", "Te", "Te", "Te", "Be", "Be", "Be", "Be", "Be", "Be", "Te", "Te", "Te", "Te", "Te", "Te", "Te", "Be", "Be", "Be", "Be", "Be", "Be", "Be", "Te", "Te", "Te", "Te", "Te", "Te", "Te", "Be", "Be", "Be", "Be", "Be", "Be", "Be", "Te", "Te", "Te", "Te", "Te", "Te", "Te", "Be", "Be", "Be", "Be", "Be", "Be", "Be", "Te", "Te", "Te", "Te", "Te", "Te", "Te", "Be", "Be", "Be", "Be", "Be", "Be", "Be", "Te", "Te", "Te", "Te", "Te", "Te", "Te", "Be", "Be", "Be", "Be", "Be", "Be", "Be", "Te", "Te", "Te", "Te", "Te", "Te", "Te", "Be", "Be", "Be", "Be", "Be", "Be", "Be", "Te", "Te", "Te", "Te", "Te", "Te", "Te", "Be", "Be", "Be", "Be", "Be", "Be", "Be", "Te", "Te", "Te", "Te", "Te", "Te", "Te", "V", "V", "Si", "Si", "Si", "Si", "Si", "Si", "Si", "Si", "Si", "Si", "Si", "Si", "V", "V", "V", "V", "V", "V", "V", "Si", "Si", "V", "Si", "V", "Si", "V", "Si", "Si", "Si", "Si", "Si", "Si", "Si", "Si", "V", "V", "V", "V", "V", "V", "Si", "Si", "Si", "Si", "Si", "Si", "Si", "Si", "Si", "Si", "Si", "Si", "Si", "Si", "Si", "Si", "Si", "Si", "Si", "Si", "Si", "Si", "Si", "Si", "V", "V", "V", "V", "V", "V", "Si", "Si", "Si", "Si", "Si", "Si", "Si", "Si", "Si", "Si", "Si", "Si", "V", "V", "V", "V", "V", "V", "V", "V", "V", "V", "V", "V", "Si", "Si", "Si", "Si", "Si", "Si", "Si", "Si", "Si", "Si", "Si", "Si"], "cartesian_positions_angstrom": [[0.878, 1.969, -15.985], [-6.95, 11.341, -15.976], [-1.771, 5.969, -15.954], [-8.948, 7.297, -15.968], [0.721, 4.609, -15.966], [-3.931, 4.581, -15.947], [-6.624, 8.571, -15.949], [-8.601, 4.587, -15.959], [-4.259, 7.33, -15.942], [-1.58, 3.321, -15.953], [-1.294, 0.59, -15.95], [0.399, 7.335, -15.926], [2.894, 5.957, -15.931], [-1.942, 8.623, -15.895], [-6.441, 5.941, -15.9], [-4.461, 9.957, -15.897], [-6.28, 3.3, -15.876], [-3.744, 1.945, -15.869], [-6.913, 9.952, -13.959], [-1.369, 1.936, -13.932], [-8.902, 3.354, -13.917], [-4.029, 5.973, -13.893], [0.546, 5.956, -13.894], [-8.792, 5.933, -13.898], [0.756, 3.35, -13.887], [-11.017, 4.647, -13.89], [-9.031, 8.532, -13.885], [-1.592, 4.585, -13.872], [-1.882, 7.327, -13.84], [2.823, 7.312, -13.845], [-6.584, 7.359, -13.818], [-3.798, 3.366, -13.801], [-4.305, 8.559, -13.811], [-6.063, 4.578, -13.819], [-2.074, 9.96, -13.799], [0.38, 8.566, -13.78], [-7.575, 4.028, -12.286], [1.785, 8.037, -11.766], [-0.292, 1.899, -11.422], [-7.953, 10.073, -11.379], [-4.157, 2.039, -11.348], [-3.975, 5.98, -11.266], [0.103, 5.966, -11.268], [-8.046, 6.127, -11.306], [-3.937, 9.878, -11.274], [-5.984, 6.013, -9.945], [-2.002, 6.024, -9.916], [-2.123, 2.094, -9.883], [2.086, 5.879, -9.872], [-6.033, 10.047, -9.774], [-2.038, 9.954, -9.755], [1.992, 8.018, -8.567], [-9.969, 4.08, -8.578], [-9.984, 7.934, -8.52], [-6.016, 7.99, -8.477], [-1.998, 4.038, -8.467], [-6.032, 4.012, -8.476], [-1.987, 7.964, -8.427], [-11.904, 4.003, -7.134], [0.081, 4.009, -7.095], [-8.071, 3.999, -7.078], [-8.061, 8.024, -7.074], [-4.02, 4.013, -7.071], [-4.029, 8.001, -7.045], [0.01, 7.985, -7.055], [0.003, 1.994, -5.68], [0.007, 5.998, -5.652], [-8.007, 6.006, -5.655], [-8.006, 10.027, -5.669], [-3.994, 1.999, -5.67], [-4.007, 5.997, -5.648], [-4.003, 10.005, -5.654], [-6.004, 10.006, -4.245], [-10.006, 6.004, -4.245], [-6.004, 2.001, -4.245], [-6.004, 6.004, -4.245], [2.001, 6.004, -4.245], [-2.001, 2.001, -4.245], [-2.001, 6.004, -4.245], [-10.006, 4.002, -2.83], [-10.006, 8.005, -2.83], [-6.004, 4.002, -2.83], [-6.004, 8.005, -2.83], [2.001, 8.005, -2.83], [-2.001, 4.002, -2.83], [-2.001, 8.005, -2.83], [-4.002, 8.005, -1.415], [-8.005, 4.002, -1.415], [0.0, 8.005, -1.415], [-4.002, 4.002, -1.415], [-8.005, 8.005, -1.415], [4.002, 8.005, -1.415], [0.0, 4.002, -1.415], [-4.002, 10.006, 0.0], [-8.005, 6.004, 0.0], [-4.002, 2.001, 0.0], [-4.002, 6.004, 0.0], [-8.005, 10.006, 0.0], [0.0, 2.001, 0.0], [0.0, 6.004, 0.0], [-2.001, 6.004, 1.415], [-2.001, 10.006, 1.415], [2.001, 6.004, 1.415], [-2.001, 2.001, 1.415], [-6.004, 6.004, 1.415], [-6.004, 10.006, 1.415], [-10.006, 6.004, 1.415], [-2.001, 8.005, 2.83], [-6.004, 4.002, 2.83], [2.001, 8.005, 2.83], [-2.001, 4.002, 2.83], [-6.004, 8.005, 2.83], [-10.006, 4.002, 2.83], [-10.006, 8.005, 2.83], [0.0, 4.002, 4.245], [0.0, 8.005, 4.245], [-8.005, 8.005, 4.245], [4.002, 8.005, 4.245], [-4.002, 4.002, 4.245], [-4.002, 8.005, 4.245], [-8.005, 4.002, 4.245], [0.0, 6.003, 5.666], [-4.013, 2.004, 5.66], [-8.008, 10.004, 5.667], [-0.001, 2.0, 5.649], [-3.993, 6.0, 5.67], [-4.013, 10.007, 5.67], [-7.995, 5.998, 5.659], [-10.005, 5.998, 7.048], [-2.006, 2.006, 7.049], [1.998, 6.004, 7.078], [-5.994, 5.999, 7.081], [-6.016, 2.005, 7.082], [-1.993, 6.007, 7.091], [-6.016, 10.002, 7.091], [1.976, 3.974, 8.478], [2.019, 8.029, 8.48], [-1.993, 8.015, 8.505], [-2.006, 3.976, 8.506], [-6.02, 7.99, 8.504], [-10.006, 4.026, 8.505], [-6.006, 4.002, 8.528], [-8.048, 8.014, 9.908], [0.032, 7.99, 9.91], [-0.006, 4.006, 9.918], [-12.007, 3.991, 9.917], [-4.01, 8.003, 9.928], [-3.996, 3.995, 9.952], [-8.017, 4.011, 9.953], [0.012, 5.992, 11.242], [-8.011, 10.008, 11.241], [-3.952, 10.003, 11.296], [-4.056, 6.002, 11.302], [-3.836, 1.961, 11.382], [-8.188, 6.042, 11.383], [-0.008, 1.995, 11.512], [-9.772, 6.004, 13.702], [-2.256, 1.981, 13.704], [-9.5, 3.352, 13.747], [-2.52, 4.639, 13.75], [-7.446, 7.389, 13.769], [-0.549, 8.602, 13.776], [-4.856, 3.394, 13.77], [-7.164, 4.6, 13.772], [1.858, 7.362, 13.781], [2.14, 4.624, 13.784], [-2.785, 7.393, 13.781], [-5.213, 8.597, 13.789], [0.137, 0.518, 13.855], [-0.147, 3.471, 13.855], [-0.323, 6.011, 13.836], [-7.703, 9.981, 13.836], [-3.051, 10.006, 13.83], [-4.972, 5.984, 13.831], [-4.67, 1.988, 15.848], [-7.352, 5.998, 15.85], [-0.008, 1.992, 15.865], [-9.573, 4.672, 15.817], [-2.448, 3.316, 15.817], [-5.351, 9.997, 15.88], [-9.803, 7.318, 15.833], [-2.667, 5.994, 15.882], [1.784, 8.672, 15.834], [1.994, 5.994, 15.904], [-2.885, 8.657, 15.872], [-5.132, 7.333, 15.874], [-7.143, 3.335, 15.868], [-4.879, 4.65, 15.869], [-7.564, 8.631, 15.886], [-0.455, 7.358, 15.888], [-7.791, 11.299, 15.924], [-0.228, 4.692, 15.924], [-3.669, 3.988, 17.914], [-1.677, 7.999, 17.932], [-6.343, 7.991, 17.932], [1.001, 3.985, 17.928], [-8.353, 3.997, 17.914], [2.986, 8.002, 17.929], [-1.225, 2.689, 17.924], [0.78, 6.684, 17.948], [-3.887, 6.684, 17.938], [-8.563, 6.689, 17.926], [-5.887, 2.68, 17.924], [-6.544, 10.676, 17.953], [-3.46, 1.298, 17.928], [-1.474, 5.314, 17.956], [-6.135, 5.306, 17.926], [-10.797, 5.296, 17.926], [-4.131, 9.308, 17.938], [-8.799, 9.306, 17.949], [-4.841, 3.354, 20.016], [-2.837, 7.354, 20.026], [-7.512, 7.355, 20.023], [-0.17, 3.348, 20.024], [-9.505, 3.363, 20.029], [1.834, 7.358, 20.032], [0.155, 0.633, 20.029], [2.152, 4.63, 20.035], [-2.518, 4.622, 20.032], [-7.184, 4.632, 20.019], [-0.51, 8.635, 20.028], [-5.183, 8.636, 20.028], [-2.341, 1.991, 20.03], [-0.341, 5.992, 20.039], [-5.013, 5.993, 20.026], [-9.684, 5.996, 20.03], [-3.009, 9.998, 20.029], [-7.681, 9.999, 20.037], [1.775, 8.652, 22.115], [-0.224, 4.642, 22.111], [-4.894, 4.648, 22.098], [-9.578, 4.656, 22.112], [-2.896, 8.653, 22.102], [-7.57, 8.652, 22.105], [-2.442, 3.328, 22.112], [-0.443, 7.338, 22.11], [-5.127, 7.337, 22.098], [-9.792, 7.339, 22.117], [-7.126, 3.341, 22.101], [-7.791, 11.345, 22.114], [-0.006, 1.991, 22.128], [1.993, 5.995, 22.122], [-2.67, 5.991, 22.111], [-7.35, 5.994, 22.11], [-4.672, 1.99, 22.111], [-5.346, 9.998, 22.111], [-3.674, 3.993, 24.153], [-1.674, 7.992, 24.154], [-6.345, 7.996, 24.148], [0.989, 3.987, 24.181], [-8.35, 3.994, 24.159], [3.001, 8.001, 24.176], [-1.22, 2.682, 24.205], [0.78, 6.679, 24.195], [-3.889, 6.682, 24.156], [-8.566, 6.678, 24.19], [-5.894, 2.67, 24.164], [-6.55, 10.693, 24.18], [-3.46, 1.305, 24.187], [-1.447, 5.306, 24.178], [-6.14, 5.303, 24.162], [-10.791, 5.311, 24.212], [-4.128, 9.316, 24.172], [-8.797, 9.31, 24.178]]}, "structure_relaxed_in_r2scan": {"lattice_angstrom": [[4.002, 8.005, 0.0], [-12.007, 4.002, 0.0], [6.103, 0.033, 42.225]], "species": ["V", "Si", "V", "Si", "Si", "Si", "Si", "Si", "Si", "Si", "Si", "Si", "V", "Si", "V", "V", "Si", "V", "V", "V", "Si", "V", "V", "V", "Si", "Si", "Si", "Si", "Si", "Si", "Si", "Si", "Si", "Si", "V", "Si", "Be", "V", "Te", "Te", "Te", "Te", "Te", "Te", "Te", "Be", "Be", "Be", "Be", "Be", "Be", "Te", "Te", "Te", "Te", "Te", "Te", "Te", "Be", "Be", "Be", "Be", "Be", "Be", "Be", "Te", "Te", "Te", "Te", "Te", "Te", "Te", "Be", "Be", "Be", "Be", "Be", "Be", "Be", "Te", "Te", "Te", "Te", "Te", "Te", "Te", "Be", "Be", "Be", "Be", "Be", "Be", "Be", "Te", "Te", "Te", "Te", "Te", "Te", "Te", "Be", "Be", "Be", "Be", "Be", "Be", "Be", "Te", "Te", "Te", "Te", "Te", "Te", "Te", "Be", "Be", "Be", "Be", "Be", "Be", "Be", "Te", "Te", "Te", "Te", "Te", "Te", "Te", "Be", "Be", "Be", "Be", "Be", "Be", "Be", "Te", "Te", "Te", "Te", "Te", "Te", "Te", "Be", "Be", "Be", "Be", "Be", "Be", "Be", "Te", "Te", "Te", "Te", "Te", "Te", "Te", "V", "V", "Si", "Si", "Si", "Si", "Si", "Si", "Si", "Si", "Si", "Si", "Si", "Si", "V", "V", "V", "V", "V", "V", "V", "Si", "Si", "V", "Si", "V", "Si", "V", "Si", "Si", "Si", "Si", "Si", "Si", "Si", "Si", "V", "V", "V", "V", "V", "V", "Si", "Si", "Si", "Si", "Si", "Si", "Si", "Si", "Si", "Si", "Si", "Si", "Si", "Si", "Si", "Si", "Si", "Si", "Si", "Si", "Si", "Si", "Si", "Si", "V", "V", "V", "V", "V", "V", "Si", "Si", "Si", "Si", "Si", "Si", "Si", "Si", "Si", "Si", "Si", "Si", "V", "V", "V", "V", "V", "V", "V", "V", "V", "V", "V", "V", "Si", "Si", "Si", "Si", "Si", "Si", "Si", "Si", "Si", "Si", "Si", "Si"], "cartesian_positions_angstrom": [[0.843, 2.011, -15.989], [-6.957, 11.345, -15.994], [-1.787, 5.981, -15.996], [-8.974, 7.313, -15.972], [0.725, 4.649, -15.966], [-3.919, 4.598, -15.968], [-6.609, 8.584, -15.957], [-8.573, 4.59, -15.936], [-4.27, 7.323, -15.95], [-1.577, 3.336, -15.958], [-1.298, 0.6, -15.955], [0.386, 7.326, -15.928], [2.906, 5.959, -15.94], [-1.924, 8.613, -15.91], [-6.426, 5.945, -15.858], [-4.464, 9.963, -15.886], [-6.305, 3.317, -15.865], [-3.717, 1.938, -15.874], [-6.968, 9.971, -13.972], [-1.348, 1.943, -13.912], [-8.98, 3.395, -13.89], [-3.969, 5.975, -13.905], [0.501, 5.993, -13.845], [-8.862, 5.94, -13.9], [0.689, 3.405, -13.902], [-11.056, 4.645, -13.938], [-9.048, 8.519, -13.897], [-1.609, 4.66, -13.877], [-1.842, 7.295, -13.862], [2.791, 7.318, -13.832], [-6.637, 7.414, -13.806], [-3.761, 3.372, -13.845], [-4.226, 8.527, -13.831], [-5.945, 4.511, -13.782], [-1.98, 9.939, -13.832], [0.389, 8.556, -13.776], [-7.555, 4.026, -12.352], [1.757, 8.013, -11.748], [-0.255, 1.841, -11.43], [-8.013, 10.086, -11.35], [-4.162, 2.0, -11.352], [-3.966, 6.018, -11.24], [0.043, 5.982, -11.205], [-7.909, 6.174, -11.38], [-3.978, 9.915, -11.268], [-5.934, 6.023, -9.881], [-2.015, 6.023, -9.865], [-2.108, 2.033, -9.864], [2.033, 5.912, -9.813], [-6.042, 10.068, -9.779], [-2.057, 9.954, -9.773], [1.99, 8.015, -8.502], [-9.976, 4.087, -8.555], [-9.984, 7.935, -8.522], [-6.024, 8.014, -8.466], [-1.996, 4.005, -8.478], [-6.03, 4.004, -8.469], [-2.004, 7.979, -8.413], [-11.901, 4.004, -7.105], [0.075, 4.0, -7.096], [-8.069, 3.995, -7.075], [-8.064, 8.023, -7.069], [-4.013, 3.999, -7.072], [-4.034, 8.011, -7.036], [-0.008, 7.989, -7.038], [0.006, 2.0, -5.67], [0.002, 5.992, -5.65], [-8.008, 6.006, -5.653], [-8.008, 10.021, -5.659], [-3.997, 2.001, -5.656], [-4.008, 5.996, -5.651], [-4.004, 10.008, -5.643], [-6.004, 10.006, -4.245], [-10.006, 6.004, -4.245], [-6.004, 2.001, -4.245], [-6.004, 6.004, -4.245], [2.001, 6.004, -4.245], [-2.001, 2.001, -4.245], [-2.001, 6.004, -4.245], [-10.006, 4.002, -2.83], [-10.006, 8.005, -2.83], [-6.004, 4.002, -2.83], [-6.004, 8.005, -2.83], [2.001, 8.005, -2.83], [-2.001, 4.002, -2.83], [-2.001, 8.005, -2.83], [-4.002, 8.005, -1.415], [-8.005, 4.002, -1.415], [0.0, 8.005, -1.415], [-4.002, 4.002, -1.415], [-8.005, 8.005, -1.415], [4.002, 8.005, -1.415], [0.0, 4.002, -1.415], [-4.002, 10.006, 0.0], [-8.005, 6.004, 0.0], [-4.002, 2.001, 0.0], [-4.002, 6.004, 0.0], [-8.005, 10.006, 0.0], [0.0, 2.001, 0.0], [0.0, 6.004, 0.0], [-2.001, 6.004, 1.415], [-2.001, 10.006, 1.415], [2.001, 6.004, 1.415], [-2.001, 2.001, 1.415], [-6.004, 6.004, 1.415], [-6.004, 10.006, 1.415], [-10.006, 6.004, 1.415], [-2.001, 8.005, 2.83], [-6.004, 4.002, 2.83], [2.001, 8.005, 2.83], [-2.001, 4.002, 2.83], [-6.004, 8.005, 2.83], [-10.006, 4.002, 2.83], [-10.006, 8.005, 2.83], [0.0, 4.002, 4.245], [0.0, 8.005, 4.245], [-8.005, 8.005, 4.245], [4.002, 8.005, 4.245], [-4.002, 4.002, 4.245], [-4.002, 8.005, 4.245], [-8.005, 4.002, 4.245], [0.0, 6.003, 5.668], [-4.014, 2.01, 5.66], [-8.005, 10.006, 5.668], [-0.0, 2.001, 5.647], [-3.998, 5.997, 5.674], [-4.007, 10.012, 5.674], [-7.993, 5.994, 5.659], [-10.003, 5.989, 7.044], [-2.004, 2.012, 7.044], [2.001, 6.002, 7.076], [-5.998, 5.99, 7.085], [-6.009, 2.012, 7.085], [-1.994, 6.003, 7.088], [-6.011, 10.004, 7.087], [2.006, 3.961, 8.462], [1.995, 8.042, 8.463], [-2.004, 8.018, 8.492], [-1.985, 3.978, 8.508], [-6.002, 7.988, 8.491], [-10.022, 4.024, 8.508], [-6.003, 4.001, 8.555], [-8.012, 8.01, 9.879], [0.005, 7.993, 9.881], [0.04, 3.997, 9.897], [-12.048, 4.002, 9.898], [-4.004, 8.003, 9.899], [-3.964, 4.0, 9.937], [-8.042, 3.999, 9.937], [0.114, 5.995, 11.204], [-8.118, 10.008, 11.203], [-4.021, 9.988, 11.294], [-3.984, 6.017, 11.296], [-3.899, 1.961, 11.383], [-8.11, 6.038, 11.382], [0.0, 1.998, 11.454], [-9.774, 6.021, 13.664], [-2.241, 1.972, 13.666], [-9.527, 3.406, 13.713], [-2.488, 4.587, 13.715], [-7.5, 7.44, 13.751], [-0.509, 8.556, 13.754], [-4.808, 3.423, 13.749], [-7.205, 4.567, 13.752], [1.892, 7.371, 13.765], [2.104, 4.623, 13.764], [-2.76, 7.428, 13.73], [-5.247, 8.565, 13.732], [0.103, 0.542, 13.836], [-0.111, 3.448, 13.836], [-0.27, 5.987, 13.8], [-7.742, 10.01, 13.799], [-3.027, 10.013, 13.775], [-4.986, 5.982, 13.775], [-4.665, 1.988, 15.787], [-7.351, 6.004, 15.787], [-0.004, 1.995, 15.838], [-9.58, 4.687, 15.794], [-2.435, 3.305, 15.796], [-5.341, 10.004, 15.79], [-9.791, 7.319, 15.812], [-2.672, 5.991, 15.792], [1.778, 8.677, 15.814], [1.997, 5.997, 15.871], [-2.885, 8.661, 15.829], [-5.126, 7.332, 15.829], [-7.13, 3.322, 15.834], [-4.884, 4.668, 15.833], [-7.577, 8.666, 15.86], [-0.436, 7.33, 15.862], [-7.782, 11.313, 15.885], [-0.233, 4.684, 15.886], [-3.666, 3.994, 17.888], [-1.676, 8.004, 17.9], [-6.335, 7.99, 17.897], [1.007, 3.992, 17.908], [-8.35, 3.998, 17.885], [2.986, 8.001, 17.908], [-1.23, 2.708, 17.899], [0.775, 6.704, 17.924], [-3.882, 6.69, 17.894], [-8.56, 6.695, 17.894], [-5.877, 2.688, 17.888], [-6.54, 10.69, 17.91], [-3.455, 1.296, 17.898], [-1.472, 5.305, 17.914], [-6.136, 5.303, 17.886], [-10.787, 5.284, 17.896], [-4.129, 9.306, 17.892], [-8.789, 9.291, 17.921], [-4.842, 3.364, 19.998], [-2.842, 7.363, 20.004], [-7.509, 7.363, 19.999], [-0.173, 3.358, 20.012], [-9.511, 3.373, 20.007], [1.829, 7.368, 20.018], [0.164, 0.634, 20.009], [2.165, 4.625, 20.018], [-2.505, 4.618, 20.014], [-7.172, 4.623, 19.993], [-0.504, 8.632, 20.007], [-5.169, 8.63, 19.998], [-2.338, 1.993, 20.016], [-0.34, 5.994, 20.024], [-5.009, 5.996, 20.0], [-9.676, 5.997, 20.012], [-3.004, 9.999, 20.001], [-7.674, 10.002, 20.016], [1.77, 8.655, 22.114], [-0.231, 4.642, 22.114], [-4.899, 4.648, 22.094], [-9.581, 4.654, 22.108], [-2.901, 8.654, 22.092], [-7.571, 8.651, 22.095], [-2.432, 3.335, 22.116], [-0.434, 7.345, 22.107], [-5.113, 7.342, 22.086], [-9.786, 7.34, 22.114], [-7.117, 3.344, 22.091], [-7.784, 11.351, 22.104], [-0.006, 1.994, 22.114], [1.995, 5.998, 22.111], [-2.668, 5.994, 22.101], [-7.346, 5.997, 22.091], [-4.67, 1.993, 22.1], [-5.341, 10.0, 22.09], [-3.669, 4.007, 24.163], [-1.675, 7.998, 24.163], [-6.334, 7.994, 24.155], [0.99, 3.984, 24.191], [-8.347, 3.993, 24.166], [3.006, 7.994, 24.182], [-1.218, 2.693, 24.209], [0.767, 6.688, 24.196], [-3.896, 6.702, 24.153], [-8.558, 6.686, 24.18], [-5.9, 2.69, 24.157], [-6.551, 10.708, 24.163], [-3.45, 1.295, 24.188], [-1.439, 5.3, 24.189], [-6.136, 5.291, 24.156], [-10.789, 5.308, 24.202], [-4.124, 9.305, 24.158], [-8.792, 9.286, 24.161]]}}, {"contact_face": "(0001)", "contact_strains_percent": [6.9, -1.7], "area_angstrom2": 112.1, "formula": "Be56Si96Te63V48", "electron_barrier_eV": 1.77, "hole_barrier_eV": 0.64, "interface_energy_J_per_m2": 1.74, "rough_electron_barriers_at_the_semiconductors_upper_and_lower_faces_from_the_field_in_its_middle_eV": [2.12, 1.42], "k_mesh": [4, 2, 1], "largest_force_eV_per_angstrom": 0.062, "relaxation_settled": true, "thickest_mixed_layer_angstrom": 0.0, "contact_atoms": 144, "contact_atoms_over_3.6_angstrom_from_the_semiconductors": 108, "structure_from_the_learned_potential": {"lattice_angstrom": [[-8.005, 4.002, 0.0], [-4.002, -12.007, 0.0], [-3.994, -1.891, 42.169]], "species": ["Si", "Si", "Si", "Si", "Si", "Si", "Si", "Si", "V", "V", "V", "Si", "Si", "Si", "Si", "V", "V", "V", "V", "V", "V", "Si", "V", "Si", "Si", "Si", "Si", "Si", "Si", "Si", "Si", "Si", "Si", "Si", "V", "V", "Te", "Te", "Te", "Te", "Te", "Te", "Te", "Be", "Be", "Be", "Be", "Be", "Be", "Be", "Te", "Te", "Te", "Te", "Te", "Te", "Te", "Be", "Be", "Be", "Be", "Be", "Be", "Be", "Te", "Te", "Te", "Te", "Te", "Te", "Te", "Be", "Be", "Be", "Be", "Be", "Be", "Be", "Te", "Te", "Te", "Te", "Te", "Te", "Te", "Be", "Be", "Be", "Be", "Be", "Be", "Be", "Te", "Te", "Te", "Te", "Te", "Te", "Te", "Be", "Be", "Be", "Be", "Be", "Be", "Be", "Te", "Te", "Te", "Te", "Te", "Te", "Te", "Be", "Be", "Be", "Be", "Be", "Be", "Be", "Te", "Te", "Te", "Te", "Te", "Te", "Te", "Be", "Be", "Be", "Be", "Be", "Be", "Be", "Te", "Te", "Te", "Te", "Te", "Te", "Te", "Be", "Be", "Be", "Be", "Be", "Be", "Te", "Te", "Te", "Te", "Te", "Te", "Te", "Be", "Si", "Si", "Si", "Si", "Si", "V", "Si", "Si", "Si", "Si", "Si", "Si", "V", "V", "V", "V", "Si", "V", "V", "V", "Si", "V", "V", "Si", "Si", "V", "Si", "Si", "V", "Si", "Si", "Si", "Si", "Si", "Si", "Si", "V", "V", "V", "V", "V", "V", "Si", "Si", "Si", "Si", "Si", "Si", "Si", "Si", "Si", "Si", "Si", "Si", "Si", "Si", "Si", "Si", "Si", "Si", "Si", "Si", "Si", "Si", "Si", "Si", "V", "V", "V", "V", "V", "V", "Si", "Si", "Si", "Si", "Si", "Si", "Si", "Si", "Si", "Si", "Si", "Si", "V", "V", "V", "V", "V", "V", "V", "V", "V", "V", "V", "V", "Si", "Si", "Si", "Si", "Si", "Si", "Si", "Si", "Si", "Si", "Si", "Si"], "cartesian_positions_angstrom": [[-5.321, -9.842, -15.913], [-6.668, 1.792, -15.91], [-1.371, -2.512, -15.877], [-10.619, -5.538, -15.877], [-5.364, -5.192, -15.872], [-9.349, -3.178, -15.869], [-2.635, -4.874, -15.867], [-6.62, -2.857, -15.867], [-7.996, 3.979, -15.86], [-3.999, -7.37, -15.837], [-7.989, -0.684, -15.833], [-2.647, -0.192, -15.832], [-9.339, -7.857, -15.833], [-5.333, -0.503, -15.821], [-6.652, -7.547, -15.819], [-3.994, -2.692, -15.812], [-3.994, 1.977, -15.821], [-7.996, -5.362, -15.811], [-4.002, -5.066, -13.838], [-7.988, -2.993, -13.836], [-8.012, 1.667, -13.835], [-5.472, 1.844, -13.833], [-3.981, -9.715, -13.834], [-6.517, -9.884, -13.834], [-2.588, -7.228, -13.771], [-9.396, -0.807, -13.766], [-1.368, -0.169, -13.774], [-10.618, -7.866, -13.774], [-6.584, -5.172, -13.763], [-2.602, -2.581, -13.75], [-9.39, -5.46, -13.752], [-5.398, -2.875, -13.757], [-5.367, -7.514, -13.736], [-6.618, -0.524, -13.735], [-3.983, -0.28, -13.713], [-8.007, -7.772, -13.71], [-7.997, -10.003, -11.509], [-8.06, -6.191, -11.384], [-3.941, -1.822, -11.375], [-8.012, -2.048, -11.312], [-3.991, -5.952, -11.303], [-7.992, 2.025, -11.242], [-4.005, -10.023, -11.24], [-5.993, -1.988, -9.965], [-6.011, -6.014, -9.964], [-6.008, 2.007, -9.914], [-1.999, -6.006, -9.922], [-5.991, -10.008, -9.914], [-1.977, -1.96, -9.903], [-10.022, -6.047, -9.901], [-6.004, -4.001, -8.542], [-5.977, -0.001, -8.512], [-6.026, -8.001, -8.511], [-2.006, -3.99, -8.504], [-9.993, -4.017, -8.503], [-2.019, 0.021, -8.472], [-9.98, -8.026, -8.47], [-8.004, 0.009, -7.09], [-3.999, -8.011, -7.09], [-4.007, -4.009, -7.087], [-7.997, -3.994, -7.084], [0.002, 0.001, -7.068], [-4.006, -0.001, -7.05], [-7.995, -8.002, -7.047], [-4.006, -2.011, -5.662], [-4.001, 2.0, -5.649], [-7.999, -5.994, -5.661], [-8.005, 2.0, -5.666], [-4.0, -10.004, -5.666], [-4.004, -6.01, -5.674], [-8.001, -1.995, -5.673], [-2.001, -6.004, -4.245], [-2.001, -2.001, -4.245], [-6.004, -10.006, -4.245], [-6.004, -2.001, -4.245], [-6.004, 2.001, -4.245], [-10.006, -6.004, -4.245], [-6.004, -6.004, -4.245], [-2.001, -4.002, -2.83], [-2.001, 0.0, -2.83], [-6.004, -8.005, -2.83], [-6.004, 0.0, -2.83], [-10.006, -8.005, -2.83], [-10.006, -4.002, -2.83], [-6.004, -4.002, -2.83], [-8.005, -4.002, -1.415], [-8.005, 0.0, -1.415], [0.0, 0.0, -1.415], [-4.002, -4.002, -1.415], [-4.002, 0.0, -1.415], [-8.005, -8.005, -1.415], [-4.002, -8.005, -1.415], [-8.005, -2.001, 0.0], [-8.005, 2.001, 0.0], [-4.002, -10.006, 0.0], [-4.002, -2.001, 0.0], [-4.002, 2.001, 0.0], [-8.005, -6.004, 0.0], [-4.002, -6.004, 0.0], [-6.004, -6.004, 1.415], [-6.004, -2.001, 1.415], [-6.004, 2.001, 1.415], [-2.001, -6.004, 1.415], [-2.001, -2.001, 1.415], [-6.004, -10.006, 1.415], [-10.006, -6.004, 1.415], [-6.004, -4.002, 2.83], [-6.004, 0.0, 2.83], [-10.006, -8.005, 2.83], [-2.001, -4.002, 2.83], [-2.001, 0.0, 2.83], [-6.004, -8.005, 2.83], [-10.006, -4.002, 2.83], [-4.002, -8.005, 4.245], [-4.002, -4.002, 4.245], [-4.002, 0.0, 4.245], [-8.005, -4.002, 4.245], [-8.005, 0.0, 4.245], [0.0, 0.0, 4.245], [-8.005, -8.005, 4.245], [-3.995, -6.006, 5.651], [-4.011, -2.002, 5.657], [-4.016, 2.001, 5.652], [-8.014, -2.007, 5.656], [-8.008, 2.006, 5.662], [-3.993, -10.006, 5.655], [-7.994, -6.003, 5.649], [-5.996, -6.001, 7.059], [-6.02, -10.082, 7.069], [-6.012, -1.97, 7.067], [-10.009, -2.023, 7.076], [-9.986, -6.075, 7.088], [-2.011, -1.934, 7.094], [-6.006, 2.087, 7.11], [-5.971, -8.019, 8.448], [-2.037, -4.024, 8.461], [-5.992, -3.984, 8.482], [-1.947, -0.0, 8.527], [-6.042, 0.022, 8.505], [-9.977, -4.036, 8.513], [-10.078, -7.969, 8.565], [-8.026, -7.947, 9.756], [-3.957, -0.032, 9.821], [-8.078, -0.049, 9.865], [-7.961, -4.044, 9.902], [-4.002, -8.005, 9.895], [-3.998, -4.016, 9.949], [-7.915, -9.924, 11.165], [-3.969, -1.996, 11.248], [-4.018, -6.051, 11.264], [-7.889, -5.984, 11.376], [-8.142, 1.843, 11.412], [-7.985, -2.005, 11.464], [-4.019, -9.89, 11.571], [-5.937, 1.55, 12.259], [-5.413, -8.973, 13.709], [-10.627, -4.737, 13.711], [-9.426, -2.4, 13.766], [-6.541, -2.142, 13.803], [-6.549, -6.734, 13.802], [-7.965, 0.078, 13.762], [-1.39, -1.737, 13.807], [-5.291, 0.124, 13.816], [-9.342, -6.997, 13.824], [-2.619, -4.128, 13.828], [-5.336, -4.348, 13.844], [-2.606, 0.511, 13.855], [-8.021, -9.318, 13.844], [-3.968, -1.979, 13.87], [-8.008, -4.624, 13.858], [-3.974, -6.475, 13.872], [-6.595, 2.822, 13.929], [-3.994, -11.186, 13.93], [-3.996, -8.911, 15.868], [-7.982, -2.256, 15.87], [-6.652, 0.212, 15.845], [-7.97, -6.907, 15.916], [-8.0, 2.43, 15.914], [-9.296, -0.024, 15.868], [-6.64, -9.119, 15.891], [-3.989, 0.414, 15.946], [-9.337, -4.686, 15.888], [-6.652, -4.467, 15.902], [-3.976, -4.249, 15.962], [-2.635, -6.45, 15.924], [-5.32, -6.694, 15.93], [-1.345, 0.643, 15.93], [-5.288, 2.629, 15.936], [-2.633, -1.8, 15.941], [-5.322, -2.042, 15.945], [-10.634, -7.114, 15.93], [-5.995, 1.414, 17.959], [-1.979, -0.574, 17.982], [-1.972, -5.242, 17.964], [-9.984, -5.905, 17.966], [-5.99, -3.255, 17.976], [-5.986, -7.917, 17.975], [-8.67, -8.115, 17.981], [-4.661, -10.113, 17.977], [-8.68, 1.204, 17.97], [-8.675, -3.458, 17.959], [-4.674, -0.792, 17.991], [-4.671, -5.464, 17.994], [-7.289, -10.357, 17.98], [-11.305, -8.368, 17.98], [-7.293, -1.031, 17.953], [-7.296, -5.696, 17.981], [-3.294, -3.032, 17.996], [-3.302, -7.708, 17.97], [-5.349, 0.265, 20.069], [-1.335, -1.741, 20.069], [-9.345, -2.41, 20.062], [-9.351, -7.073, 20.071], [-5.347, -4.406, 20.075], [-5.344, -9.078, 20.071], [-6.628, -6.753, 20.072], [-10.625, -4.746, 20.07], [-6.625, 2.586, 20.067], [-6.633, -2.08, 20.064], [-2.624, 0.587, 20.072], [-2.618, -4.09, 20.074], [-7.988, -9.247, 20.077], [-3.984, -11.25, 20.079], [-7.986, 0.087, 20.07], [-7.988, -4.579, 20.076], [-3.985, -1.912, 20.081], [-3.983, -6.583, 20.079], [-9.332, -9.362, 22.15], [-5.326, -11.363, 22.154], [-9.325, -0.022, 22.152], [-9.328, -4.691, 22.153], [-5.335, -2.032, 22.144], [-5.328, -6.694, 22.152], [-6.64, -9.139, 22.151], [-10.646, -7.141, 22.155], [-6.644, 0.197, 22.151], [-6.645, -4.472, 22.155], [-2.633, -1.796, 22.146], [-2.634, -6.472, 22.149], [-7.988, -6.916, 22.161], [-3.983, -8.917, 22.16], [-7.985, 2.423, 22.164], [-7.988, -2.248, 22.163], [-3.984, 0.423, 22.157], [-3.984, -4.25, 22.158], [-5.989, 1.425, 24.202], [-1.978, -0.585, 24.206], [-1.979, -5.254, 24.203], [-9.987, -5.916, 24.204], [-5.99, -3.244, 24.206], [-5.984, -7.918, 24.203], [-8.674, -8.138, 24.222], [-4.664, -10.137, 24.229], [-8.675, 1.206, 24.234], [-8.678, -3.461, 24.24], [-4.672, -0.802, 24.202], [-4.671, -5.465, 24.223], [-7.299, -10.369, 24.222], [-11.298, -8.371, 24.242], [-7.299, -1.03, 24.235], [-7.307, -5.697, 24.231], [-3.298, -3.024, 24.205], [-3.296, -7.696, 24.225]]}, "structure_relaxed_in_r2scan": {"lattice_angstrom": [[-8.005, 4.002, 0.0], [-4.002, -12.007, 0.0], [-3.993, -1.896, 42.178]], "species": ["Si", "Si", "Si", "Si", "Si", "Si", "Si", "Si", "V", "V", "V", "Si", "Si", "Si", "Si", "V", "V", "V", "V", "V", "V", "Si", "V", "Si", "Si", "Si", "Si", "Si", "Si", "Si", "Si", "Si", "Si", "Si", "V", "V", "Te", "Te", "Te", "Te", "Te", "Te", "Te", "Be", "Be", "Be", "Be", "Be", "Be", "Be", "Te", "Te", "Te", "Te", "Te", "Te", "Te", "Be", "Be", "Be", "Be", "Be", "Be", "Be", "Te", "Te", "Te", "Te", "Te", "Te", "Te", "Be", "Be", "Be", "Be", "Be", "Be", "Be", "Te", "Te", "Te", "Te", "Te", "Te", "Te", "Be", "Be", "Be", "Be", "Be", "Be", "Be", "Te", "Te", "Te", "Te", "Te", "Te", "Te", "Be", "Be", "Be", "Be", "Be", "Be", "Be", "Te", "Te", "Te", "Te", "Te", "Te", "Te", "Be", "Be", "Be", "Be", "Be", "Be", "Be", "Te", "Te", "Te", "Te", "Te", "Te", "Te", "Be", "Be", "Be", "Be", "Be", "Be", "Be", "Te", "Te", "Te", "Te", "Te", "Te", "Te", "Be", "Be", "Be", "Be", "Be", "Be", "Te", "Te", "Te", "Te", "Te", "Te", "Te", "Be", "Si", "Si", "Si", "Si", "Si", "V", "Si", "Si", "Si", "Si", "Si", "Si", "V", "V", "V", "V", "Si", "V", "V", "V", "Si", "V", "V", "Si", "Si", "V", "Si", "Si", "V", "Si", "Si", "Si", "Si", "Si", "Si", "Si", "V", "V", "V", "V", "V", "V", "Si", "Si", "Si", "Si", "Si", "Si", "Si", "Si", "Si", "Si", "Si", "Si", "Si", "Si", "Si", "Si", "Si", "Si", "Si", "Si", "Si", "Si", "Si", "Si", "V", "V", "V", "V", "V", "V", "Si", "Si", "Si", "Si", "Si", "Si", "Si", "Si", "Si", "Si", "Si", "Si", "V", "V", "V", "V", "V", "V", "V", "V", "V", "V", "V", "V", "Si", "Si", "Si", "Si", "Si", "Si", "Si", "Si", "Si", "Si", "Si", "Si"], "cartesian_positions_angstrom": [[-5.325, -9.853, -15.882], [-6.671, 1.806, -15.88], [-1.352, -2.52, -15.851], [-10.642, -5.525, -15.854], [-5.353, -5.186, -15.84], [-9.348, -3.185, -15.84], [-2.643, -4.86, -15.838], [-6.642, -2.86, -15.837], [-7.999, 3.982, -15.832], [-4.002, -7.358, -15.766], [-7.992, -0.689, -15.763], [-2.656, -0.186, -15.828], [-9.338, -7.859, -15.828], [-5.335, -0.51, -15.801], [-6.66, -7.536, -15.802], [-3.994, -2.692, -15.766], [-3.997, 1.981, -15.806], [-8.001, -5.354, -15.77], [-4.005, -5.053, -13.81], [-7.99, -2.999, -13.808], [-7.995, 1.715, -13.82], [-5.458, 1.873, -13.82], [-4.0, -9.755, -13.824], [-6.538, -9.912, -13.821], [-2.543, -7.219, -13.741], [-9.45, -0.823, -13.734], [-1.402, -0.177, -13.776], [-10.593, -7.862, -13.776], [-6.562, -5.19, -13.745], [-2.559, -2.515, -13.742], [-9.435, -5.524, -13.746], [-5.435, -2.864, -13.738], [-5.421, -7.572, -13.711], [-6.573, -0.472, -13.71], [-3.983, -0.262, -13.701], [-8.012, -7.776, -13.699], [-8.001, -10.006, -11.459], [-8.036, -6.126, -11.386], [-3.966, -1.89, -11.383], [-8.012, -1.985, -11.319], [-3.996, -6.029, -11.311], [-8.003, 2.125, -11.221], [-3.998, -10.132, -11.222], [-6.003, -1.97, -9.942], [-6.001, -6.037, -9.939], [-6.008, 2.037, -9.899], [-2.002, -6.006, -9.923], [-5.993, -10.042, -9.9], [-1.991, -1.986, -9.886], [-10.011, -6.022, -9.886], [-6.003, -4.002, -8.556], [-5.985, 0.013, -8.513], [-6.02, -8.02, -8.51], [-2.016, -4.003, -8.508], [-9.987, -4.005, -8.507], [-2.039, -0.0, -8.463], [-9.965, -8.006, -8.462], [-8.01, 0.008, -7.093], [-3.995, -8.014, -7.093], [-4.012, -4.01, -7.09], [-7.993, -3.996, -7.089], [0.001, -0.0, -7.073], [-4.016, -0.003, -7.046], [-7.989, -8.003, -7.044], [-4.011, -2.015, -5.663], [-4.002, 2.0, -5.65], [-7.994, -5.991, -5.662], [-8.005, 2.001, -5.669], [-4.001, -10.006, -5.669], [-4.006, -6.012, -5.678], [-7.999, -1.994, -5.677], [-2.001, -6.004, -4.245], [-2.001, -2.001, -4.245], [-6.004, -10.006, -4.245], [-6.004, -2.001, -4.245], [-6.004, 2.001, -4.245], [-10.006, -6.004, -4.245], [-6.004, -6.004, -4.245], [-2.001, -4.002, -2.83], [-2.001, 0.0, -2.83], [-6.004, -8.005, -2.83], [-6.004, 0.0, -2.83], [-10.006, -8.005, -2.83], [-10.006, -4.002, -2.83], [-6.004, -4.002, -2.83], [-8.005, -4.002, -1.415], [-8.005, 0.0, -1.415], [0.0, 0.0, -1.415], [-4.002, -4.002, -1.415], [-4.002, 0.0, -1.415], [-8.005, -8.005, -1.415], [-4.002, -8.005, -1.415], [-8.005, -2.001, 0.0], [-8.005, 2.001, 0.0], [-4.002, -10.006, 0.0], [-4.002, -2.001, 0.0], [-4.002, 2.001, 0.0], [-8.005, -6.004, 0.0], [-4.002, -6.004, 0.0], [-6.004, -6.004, 1.415], [-6.004, -2.001, 1.415], [-6.004, 2.001, 1.415], [-2.001, -6.004, 1.415], [-2.001, -2.001, 1.415], [-6.004, -10.006, 1.415], [-10.006, -6.004, 1.415], [-6.004, -4.002, 2.83], [-6.004, 0.0, 2.83], [-10.006, -8.005, 2.83], [-2.001, -4.002, 2.83], [-2.001, 0.0, 2.83], [-6.004, -8.005, 2.83], [-10.006, -4.002, 2.83], [-4.002, -8.005, 4.245], [-4.002, -4.002, 4.245], [-4.002, 0.0, 4.245], [-8.005, -4.002, 4.245], [-8.005, 0.0, 4.245], [0.0, 0.0, 4.245], [-8.005, -8.005, 4.245], [-3.996, -6.002, 5.652], [-4.006, -2.0, 5.657], [-4.024, 2.0, 5.65], [-8.01, -2.0, 5.653], [-8.005, 2.008, 5.661], [-3.996, -10.007, 5.653], [-8.008, -6.003, 5.645], [-6.007, -6.005, 7.038], [-6.024, -10.082, 7.047], [-6.012, -1.968, 7.059], [-10.003, -2.01, 7.068], [-9.993, -6.072, 7.086], [-2.004, -1.932, 7.084], [-6.01, 2.084, 7.11], [-5.988, -8.025, 8.418], [-2.022, -4.012, 8.473], [-6.0, -3.987, 8.45], [-1.934, 0.008, 8.5], [-6.045, 0.021, 8.51], [-9.985, -4.02, 8.495], [-10.072, -7.972, 8.564], [-8.013, -7.977, 9.758], [-3.939, -0.028, 9.786], [-8.066, -0.032, 9.881], [-7.966, -4.046, 9.851], [-4.026, -7.959, 9.825], [-4.021, -4.001, 9.899], [-7.889, -9.958, 11.165], [-3.986, -1.982, 11.21], [-4.075, -6.031, 11.221], [-7.888, -5.97, 11.306], [-8.124, 1.874, 11.454], [-7.974, -2.04, 11.458], [-3.983, -9.812, 11.542], [-5.918, 1.562, 12.301], [-5.406, -8.944, 13.708], [-10.642, -4.74, 13.698], [-9.437, -2.352, 13.768], [-6.539, -2.212, 13.804], [-6.549, -6.772, 13.833], [-8.001, -0.006, 13.733], [-1.414, -1.78, 13.823], [-5.324, 0.067, 13.785], [-9.323, -6.95, 13.829], [-2.69, -4.181, 13.817], [-5.25, -4.32, 13.828], [-2.618, 0.475, 13.825], [-8.028, -9.296, 13.827], [-3.963, -2.003, 13.841], [-7.994, -4.643, 13.808], [-3.98, -6.486, 13.842], [-6.52, 2.9, 13.923], [-4.008, -11.169, 13.898], [-3.994, -8.913, 15.846], [-7.99, -2.278, 15.846], [-6.662, 0.208, 15.826], [-7.968, -6.908, 15.924], [-7.99, 2.43, 15.883], [-9.316, -0.03, 15.857], [-6.639, -9.123, 15.887], [-3.995, 0.395, 15.926], [-9.314, -4.689, 15.874], [-6.643, -4.488, 15.88], [-3.976, -4.249, 15.993], [-2.653, -6.471, 15.92], [-5.311, -6.69, 15.933], [-1.355, 0.636, 15.907], [-5.282, 2.619, 15.93], [-2.652, -1.822, 15.949], [-5.319, -2.038, 15.943], [-10.634, -7.116, 15.911], [-5.994, 1.404, 17.955], [-1.977, -0.576, 17.979], [-1.985, -5.248, 17.964], [-9.983, -5.908, 17.972], [-5.981, -3.262, 17.981], [-5.997, -7.925, 17.979], [-8.686, -8.132, 17.977], [-4.676, -10.126, 17.964], [-8.683, 1.195, 17.957], [-8.692, -3.471, 17.952], [-4.689, -0.805, 17.985], [-4.688, -5.481, 18.001], [-7.287, -10.365, 17.97], [-11.289, -8.365, 17.966], [-7.282, -1.032, 17.937], [-7.281, -5.69, 17.978], [-3.278, -3.027, 18.002], [-3.295, -7.715, 17.966], [-5.354, 0.25, 20.077], [-1.34, -1.753, 20.072], [-9.35, -2.422, 20.072], [-9.355, -7.087, 20.086], [-5.357, -4.418, 20.089], [-5.356, -9.091, 20.078], [-6.624, -6.754, 20.082], [-10.622, -4.747, 20.081], [-6.622, 2.584, 20.072], [-6.633, -2.078, 20.067], [-2.617, 0.589, 20.078], [-2.613, -4.089, 20.085], [-7.991, -9.254, 20.086], [-3.985, -11.254, 20.083], [-7.986, 0.08, 20.071], [-7.992, -4.588, 20.084], [-3.986, -1.917, 20.088], [-3.981, -6.585, 20.093], [-9.343, -9.36, 22.171], [-5.333, -11.355, 22.174], [-9.328, -0.019, 22.172], [-9.336, -4.691, 22.179], [-5.342, -2.028, 22.162], [-5.336, -6.694, 22.176], [-6.64, -9.146, 22.174], [-10.646, -7.148, 22.179], [-6.643, 0.189, 22.169], [-6.644, -4.485, 22.179], [-2.631, -1.806, 22.164], [-2.63, -6.48, 22.173], [-7.988, -6.917, 22.182], [-3.987, -8.922, 22.178], [-7.987, 2.423, 22.174], [-7.988, -2.253, 22.175], [-3.985, 0.42, 22.171], [-3.986, -4.255, 22.174], [-5.998, 1.423, 24.238], [-1.986, -0.586, 24.236], [-1.972, -5.255, 24.239], [-9.99, -5.919, 24.248], [-5.985, -3.248, 24.237], [-5.987, -7.92, 24.243], [-8.691, -8.152, 24.252], [-4.684, -10.147, 24.252], [-8.684, 1.201, 24.244], [-8.684, -3.471, 24.261], [-4.693, -0.809, 24.224], [-4.686, -5.482, 24.25], [-7.288, -10.359, 24.247], [-11.296, -8.368, 24.26], [-7.292, -1.032, 24.244], [-7.291, -5.693, 24.256], [-3.278, -3.023, 24.225], [-3.285, -7.689, 24.253]]}}], "notes_on_the_results": {"notes": ["in cells 1, 2 and 3 the two interfaces together are rich in the semiconductor's anions, as the search could choose among a face's endings and add atoms; a real contact with fewer to draw on could have another barrier", "the search could add or remove atoms at the chemical potentials given, as if from a reservoir, and the interface energy includes what that gained; had the two crystals been their only source, with pure elements left over, the same cells would give 1.97 J/m², or less if those elements reacted in turn"]}, "run_times": ["structure search with the learned potential PET-MAD, 3 runs (212 to 264 atoms): 1,003 to 1,175 s each on 16 vCPUs (AMD EPYC, Intel Xeon).", "r²SCAN relaxation in our DFT code (212 atoms): 185 s on 16 vCPUs (AMD EPYC).", "r²SCAN single point in our DFT code (212 atoms): 1,056 s on 16 vCPUs (AMD EPYC).", "r²SCAN relaxation in our DFT code, 2 runs (263 to 264 atoms): 214 to 414 s each on 60 vCPUs (AMD EPYC, Intel Xeon).", "r²SCAN single point in our DFT code, 2 runs (263 to 264 atoms): 160 to 244 s each on 60 vCPUs (AMD EPYC, Intel Xeon)."]}